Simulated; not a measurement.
{"formula": "V4Ni5", "space_group": "I4/mmm", "property": "orbital make-up of the electronic states", "method": {"name": "r²SCAN, with Löwdin's projections of the states", "program": "our DFT code", "known_error": "In our tests on 61 crystals, our DFT code and VASP agreed within 0.05 eV on a centre and 1 point on a share nine times in ten, but another choice of orbitals often changes a share by 10 to 60% of itself, and typically moves a centre by 0.1 eV, or by 0.3 for an early metal's d and 0.7 for a metal's p."}, "notes": ["Our DFT code projects the states on free atoms' orbitals, made orthogonal by Löwdin's method, and our own script averages over energy, so counts and shares are approximate.", "A shell's centre is the mean energy of the middle 80% of its filled states, over all its element's atoms, and its marks are the means around their 10% and 90% points. Its count includes its share of the bonds, so a formally empty shell has one too.", "Energies are from the Fermi level, and states are counted down to −12 eV, or −17 for V 3d. A shell may have gaps between its marks, so its centre is a mean and needn't be a level. Weight in a distant band can pull a mark far out, and the centre too.", "Densities of states are of both spins, and are converged to about 5%, except beside narrow peaks and in dips. Those at the Fermi level are averaged over about 0.1 eV, so beside a steep edge they take in its tail.", "The rest of the states lies in shells that aren't named, such as most elements' outer s, or in no orbital, as between the atoms. Most metals' empty p shells aren't projected on, so their neighbours' counts and shares take in part of that weight.", "The remaining notes are on the crystal's structure and ground state.", "r²SCAN can give a metal moments that are too large, or that the real one lacks, and can choose the wrong order."], "values": {"filled_shells": {"V 3d": {"electrons_per_atom": 4.0, "centre_eV": -2.09, "lower_mark_eV": -4.2, "upper_mark_eV": -0.3}, "Ni 3d": {"electrons_per_atom": 8.8, "centre_eV": -2.39, "lower_mark_eV": -4.0, "upper_mark_eV": -0.9}}, "states_at_the_fermi_level_per_eV_per_atom": 0.98, "mean_states_per_eV_per_atom_in_ranges_from_the_fermi_level": {"−1.5 to 0 eV": 1.24, "−0.3 to 0 eV": 1.24, "0 to 0.3 eV": 0.91, "0 to 1.5 eV": 1.04}, "shares_at_the_fermi_level_percent": {"V 3d": 55, "Ni 3d": 37, "the rest": 8}, "states_at_the_fermi_level_per_eV_per_atom_of_its_element": {"V 3d": 1.21, "Ni 3d": 0.65}}, "structure": {"cell": {"a": 7.854, "c": 3.386}, "sites": [["V", "8i", 0.3254, 0, 0], ["Ni", "2a", 0, 0, 0], ["Ni", "8h", 0.3365, 0.3365, 0]], "relaxed_in": "r²SCAN", "starting_structure": "a calculated one from the Alexandria database"}, "ground_state": {"method": "r²SCAN", "program": "our DFT code", "energy_above_hull_meV_per_atom": 85, "magnetic_order": "antiferromagnetic"}, "notes_on_the_results": {"notes": ["Within 1.5 eV of the Fermi level the density of states, per eV and atom and averaged over about 0.1 eV, is highest (2.56) at the lower end of that range. Within 1.5 eV of the Fermi level it is lowest (0.64) at −0.75 eV."]}, "run_times": {"this_property": ["Our DFT code, r²SCAN single point with density of states (9 atoms, 11×11×11 k-mesh, 21×21×21 k-mesh for the density of states, spin-polarised): 3.8 min on 16 vCPUs (AMD EPYC)."]}}